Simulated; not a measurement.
{"material": "amorphous Hf₄₂Si₃₄Al₂₄ oxide", "nominal_atomic_percent": {"Al": 8.33, "Hf": 14.58, "O": 65.28, "Si": 11.81}, "how_its_cells_were_made": "The learned potential PET-MAD-S 1.6 cooled 6 melts of about 100 atoms (starting temperature 3900 to 4500 K) at 85 to 99 K/ps, with its pressure corrected to DFT's, to 45% of their starting temperature, and then to 300 K in a few ps. VASP, in r²SCAN+rVV10 without spin, then relaxed each glass's atoms and volume at 0 K. Springs kept the hot anions from pairing. So fast a quench leaves more disorder than a real glass has, and the composition may really crystallise or unmix.", "cell": "Number 2 of 6. One cell's values scatter about the glass's.", "atoms_in_the_cell": {"Al": 8, "Hf": 14, "O": 64, "Si": 12}, "structure": {"method": "A learned potential's quench, last relaxed in r²SCAN+rVV10 by our DFT code.", "cubic_cell_side_angstrom": 10.705, "positions_angstrom": {"Al": [[6.87, 2.71, 6.17], [6.64, 9.04, 5.4], [7.69, 4.48, 4.15], [3.5, 7.25, 2.19], [0.65, 4.96, 5.21], [4.47, 1.77, 8.09], [5.48, 9.42, 8.01], [10.2, 5.26, 2.56]], "Hf": [[7.46, 10.04, 10.19], [8.94, 10.53, 7.17], [10.24, 2.58, 6.67], [5.26, 6.86, 9.78], [2.28, 3.91, 2.45], [2.88, 10.65, 2.61], [10.37, 5.44, 8.13], [2.89, 7.05, 7.02], [3.61, 9.9, 10.29], [0.11, 1.43, 3.78], [1.9, 6.39, 10.35], [5.41, 2.12, 0.98], [7.45, 0.91, 3.77], [7.76, 2.5, 9.06]], "O": [[2.32, 5.71, 5.55], [9.18, 1.07, 2.83], [2.2, 0.09, 9.21], [0.74, 4.15, 6.92], [0.78, 2.13, 10.38], [10.51, 6.38, 6.22], [2.14, 8.26, 2.89], [6.72, 7.37, 5.84], [6.23, 1.97, 2.66], [1.58, 6.47, 8.31], [5.76, 3.78, 10.38], [3.6, 4.11, 3.93], [4.05, 0.64, 0.98], [6.02, 2.64, 7.77], [4.42, 8.94, 2.01], [0.09, 1.16, 8.01], [1.94, 9.89, 0.89], [6.87, 4.67, 5.83], [5.21, 9.81, 6.25], [9.12, 3.88, 7.94], [4.59, 5.79, 6.13], [7.88, 2.78, 4.62], [10.43, 9.02, 1.96], [5.7, 8.87, 9.97], [7.24, 9.55, 8.04], [9.13, 6.42, 9.28], [9.54, 6.23, 1.28], [6.64, 1.34, 10.39], [6.77, 7.65, 2.5], [1.72, 8.34, 6.19], [3.63, 3.49, 0.93], [3.58, 2.8, 9.14], [7.94, 10.21, 5.45], [9.24, 5.15, 3.99], [8.24, 1.87, 7.0], [10.54, 10.4, 10.27], [9.99, 8.85, 7.03], [6.23, 6.05, 8.17], [4.39, 7.97, 8.02], [5.94, 1.44, 5.31], [2.44, 5.85, 1.48], [0.18, 3.78, 1.65], [6.24, 9.73, 3.82], [3.35, 7.84, 10.43], [6.82, 10.15, 1.45], [4.75, 0.14, 8.79], [0.27, 3.17, 4.77], [4.93, 6.41, 1.19], [6.74, 4.99, 2.75], [0.55, 4.71, 9.95], [7.14, 6.33, 0.28], [9.02, 3.22, 10.51], [3.69, 1.34, 6.61], [10.17, 0.83, 5.57], [0.62, 7.85, 10.51], [4.14, 6.7, 3.75], [3.87, 0.17, 4.23], [8.58, 8.5, 0.01], [1.97, 1.86, 2.73], [1.03, 5.28, 3.47], [8.56, 0.65, 9.11], [1.11, 10.35, 3.67], [3.74, 5.41, 9.6], [10.49, 8.18, 4.42]], "Si": [[0.77, 0.79, 9.45], [0.45, 9.26, 0.52], [0.67, 8.83, 3.26], [4.61, 0.54, 5.59], [6.2, 6.02, 6.56], [4.15, 3.92, 10.1], [6.43, 6.23, 1.8], [10.58, 3.42, 0.06], [0.13, 7.99, 6.0], [8.73, 6.89, 0.05], [3.72, 5.51, 4.71], [6.03, 9.09, 2.36]]}}, "density": {"method": "The volume that VASP's r²SCAN+rVV10 gave after the learned potential's quench.", "known_error": "It was 4% from the measured density (root mean square) in 45 oxide glasses and dense films.", "g_per_cm3": 5.52}, "thermal_conductivity": {"method": "Calculated by the harmonic theory of Allen and Feldman, in r²SCAN+rVV10 without spin, by our plane-wave PAW DFT code. That relaxed the cell's atoms again at its volume, to 0.003 eV/Å, and found its force constants by perturbation theory, at 500 eV and Γ. They were interpolated to 4×4×4 wavevectors, with the long-ranged forces of the Born charges. A mode's diffusivity sums its couplings to the others by the heat flux, and we gave that sum's delta function a Gaussian's standard deviation of 1.4 meV, which is four spacings of the lower half of the modes. The modes have Bose–Einstein statistics, and the structure is frozen at every temperature. Anharmonicity, the long free paths of sound waves, any electrons' heat and a film's interfaces are left out.", "known_error": "It usually reads low, and it failed its check on films. For about 55 bulk oxide glasses at room temperature, it gave a median 0.8 of the measured value, and 0.65 to 1.1 for eight in ten. About a quarter of those were measured as diffusivities, which we multiplied by our own heat capacities. For 19 oxide and nitride films the median was 0.8 too, but that range was 0.5 to 1.6, and it predicted the changes between one laboratory's films no better than assuming none. In–Zn and In–Ga–Zn oxides read 0.45 to 0.75, and no oxide of Hf or Zr could be checked. Other temperatures are nearly unchecked, and the cold values can be much lower still, as Si₃N₄'s was at 100 K.", "at_300_k_w_per_m_k": 0.721, "along_x_y_and_z_at_300_k_w_per_m_k": [0.644, 0.719, 0.799], "by_temperature_w_per_m_k": {"100 K": 0.331, "150 K": 0.47, "200 K": 0.578, "250 K": 0.659, "300 K": 0.721, "400 K": 0.804, "500 K": 0.854, "600 K": 0.886}}, "dielectric_response": {"method": "Perturbation theory in r²SCAN+rVV10 by our DFT code, on a shifted 2×2×2 mesh, with the ions' part from the harmonic modes at Γ. One soft mode can dominate that part in a cell.", "known_error": "These weren't themselves checked against measurements. In 356 oxide cells both constants were a median 2% above those of a method in VASP, whose static constant erred by about 25% against measured oxides. That one was 1.6 to 1.8 times too high for five of nine films with much La or Zr, and only 0.4 to 0.6 of the four highest measured constants, those of Nb₂O₅, SrTa₂O₆, LaLuO₃ and a bismuth borate.", "electronic_dielectric_constant": 3.19, "static_dielectric_constant": 9.94, "mean_born_charges_e": {"Al": 2.87, "Hf": 4.63, "O": -2.02, "Si": 3.44}}, "run_times": ["r²SCAN+rVV10 relaxation, perturbation theory with a field and Allen–Feldman sums in our DFT code (98 atoms): 656 s on 16 vCPUs (Intel Xeon)."]}